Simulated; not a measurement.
{"formula": "Na3Ba3Bi2As", "space_group": "P-62m", "property": "Bader charges", "method": {"name": "r²SCAN+rVV10, with Bader's analysis of the density", "program": "our DFT code", "known_error": "In our tests on over 100 crystals, our DFT code's and VASP's mean charges of an element differed by 0.01 e in the median, and by about 0.3 e at most, in perchlorates, where our DFT code's match a calculation with all the electrons."}, "notes": ["A Bader charge is not an oxidation state: in a salt it's usually smaller, and in an alloy it also counts how the atoms share the space.", "Our own script averages the atoms' charges, and gives any maximum of the density on a bond between two like atoms of a non-metal or metalloid to those atoms.", "The values leave out spin–orbit coupling.", "The remaining notes are on the crystal's structure and ground state.", "The ground state's two gaps alone don't show whether spin–orbit coupling has inverted the bands.", "Without spin–orbit coupling, the gap in r²SCAN+rVV10 of a compound of Pb, Bi or Po can be far wider than the real one, as it is in PbTe and Bi₂Te₃.", "With spin–orbit coupling a gap in r²SCAN+rVV10 is usually too narrow, unless the bands are inverted, so it needn't be nearer the real one than the gap without."], "values": {"mean_charges_e": {"Na": 0.77, "Ba": 1.22, "Bi": -1.94, "As": -2.09}, "mean_basin_volumes_Å3": {"Na": 11.5, "Ba": 32.4, "Bi": 60.7, "As": 57.7}}, "structure": {"cell": {"a": 8.454, "c": 5.019}, "sites": [["Na", "3f", 0.2327, 0, 0], ["Ba", "3g", 0.6017, 0, 0.5], ["Bi", "2c", "1/3", "2/3", 0], ["As", "1b", 0, 0, 0.5]], "relaxed_in": "r²SCAN+rVV10", "starting_structure": "a calculated one from the Open Quantum Materials Database"}, "ground_state": {"method": "r²SCAN+rVV10", "program": "our DFT code", "energy_above_hull_meV_per_atom": 21, "magnetic_order": "none"}, "run_times": {"this_property": ["Our DFT code, r²SCAN+rVV10 single point with Bader charges (9 atoms, 200 k-points): 65 s on 4 vCPUs (Intel Xeon)."]}}